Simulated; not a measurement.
{"formula": "Sc3Pt2Ga3", "space_group": "P-62m", "property": "orbital make-up of the electronic states", "method": {"name": "r²SCAN, with Löwdin's projections of the states", "program": "our DFT code", "known_error": "In our tests on 61 crystals, our DFT code and VASP agreed within 0.05 eV on a centre and 1 point on a share nine times in ten, but another choice of orbitals often changes a share by 10 to 60% of itself, and typically moves a centre by 0.1 eV, or by 0.3 for an early metal's d and 0.7 for a metal's p."}, "notes": ["Our DFT code projects the states on free atoms' orbitals, made orthogonal by Löwdin's method, and our own script averages over energy, so counts and shares are approximate.", "A shell's centre is the mean energy of the middle 80% of its filled states, over all its element's atoms, and its marks are the means around their 10% and 90% points. Its count includes its share of the bonds, so a formally empty shell has one too.", "Energies are from the Fermi level, and states are counted down to −12 eV, or −17 for Sc 3d, Ga 4s and Ga 4p. A shell may have gaps between its marks, so its centre is a mean and needn't be a level. Weight in a distant band can pull a mark far out, and the centre too.", "Densities of states are of both spins, and are converged to about 5%, except beside narrow peaks and in dips. Those at the Fermi level are averaged over about 0.1 eV, so beside a steep edge they take in its tail.", "The rest of the states lies in shells that aren't named, such as most elements' outer s, or in no orbital, as between the atoms. Most metals' empty p shells aren't projected on, so their neighbours' counts and shares take in part of that weight.", "The d shell of Sc is wide enough to take in part of the neighbours' states, so its weight in the filled states and at the Fermi level can be too high.", "These states are calculated without spin–orbit coupling, which would split Pt 5d."], "values": {"filled_shells": {"Sc 3d": {"electrons_per_atom": 1.8, "centre_eV": -2.57, "lower_mark_eV": -5.7, "upper_mark_eV": -0.3}, "Pt 5d": {"electrons_per_atom": 9.0, "centre_eV": -3.94, "lower_mark_eV": -5.0, "upper_mark_eV": -2.4}, "Ga 4s": {"electrons_per_atom": 1.2, "centre_eV": -6.35, "lower_mark_eV": -8.8, "upper_mark_eV": -2.2}, "Ga 4p": {"electrons_per_atom": 2.3, "centre_eV": -2.84, "lower_mark_eV": -6.8, "upper_mark_eV": -0.5}}, "states_at_the_fermi_level_per_eV_per_atom": 0.52, "mean_states_per_eV_per_atom_in_ranges_from_the_fermi_level": {"−1.5 to 0 eV": 0.54, "−0.3 to 0 eV": 0.52, "0 to 0.3 eV": 0.56, "0 to 1.5 eV": 0.49}, "shares_at_the_fermi_level_percent": {"Sc 3d": 50, "Ga 4p": 28, "Pt 5d": 7, "Ga 4s": 2, "the rest": 13}, "states_at_the_fermi_level_per_eV_per_atom_of_its_element": {"Sc 3d": 0.69, "Pt 5d": 0.15, "Ga 4s": 0.035, "Ga 4p": 0.4}}, "structure": {"cell": {"a": 7.074, "c": 3.359}, "sites": [["Sc", "3f", 0.4076, 0, 0], ["Pt", "2d", "1/3", "2/3", 0.5], ["Ga", "3g", 0.7689, 0, 0.5]], "relaxed_in": "r²SCAN", "starting_structure": "a calculated one from the Alexandria database"}, "ground_state": {"method": "r²SCAN", "program": "our DFT code", "energy_above_hull_meV_per_atom": 92, "magnetic_order": "none"}, "notes_on_the_results": {"notes": ["Within 1.5 eV of the Fermi level the density of states, per eV and atom and averaged over about 0.1 eV, is highest (0.67) at −1.25 eV. Within 1.5 eV of the Fermi level it is lowest (0.36) at +0.55 eV."]}, "run_times": {"this_property": ["Our DFT code, r²SCAN single point with density of states (8 atoms, 396 k-points, 2,420-point k-mesh for the density of states): 61 s on 4 vCPUs (AMD EPYC)."]}}